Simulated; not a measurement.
{"step": "Co(Me-amd)* → Co* + Me-amd*", "abbreviations": {"Me-amd": "N,N'-dimethylacetamidinate, C4H9N2"}, "face": "CoAl(110)", "about": "Part of a network of reactions for the thermal atomic layer deposition of CoAl on itself. The slab was cut from the crystal at rev-vdW-DF2's lattice (a = 2.839 Å), and is 6.2 Å thick, with its lowest 50% of atoms held and Al and Co outermost. It's the face that NiAl and RhAl have lowest in rev-vdW-DF2, and its surface energy is 5% above that of CoAl's own lowest, (210), at the middle of the film's range of chemical potentials. In rev-vdW-DF2's tests of this slab with Cl, CO and an adatom, a finer k-mesh than the energies' moved an energy of adsorption by up to 0.02 eV (0.8%), a wider cell (where the site was the same) by 0.006 eV (0.3%), and more held layers by 0.04 eV (1.9%), where the percentages are of those energies' mean size. The clean slab has no moment in rev-vdW-DF2, but r²SCAN+rVV10 has a magnetic state that is 41 meV an atom lower, which isn't used.", "method": "Plane-wave PAW DFT in our DFT code. rev-vdW-DF2 made the structures and vibrations, from starts that learned potentials proposed, and r²SCAN+rVV10, optB88-vdW and RPBE are single points on those structures. optB88-vdW is close kin to rev-vdW-DF2, so their agreement shows little, and RPBE has no dispersion, so it binds large fragments too weakly. A star marks what is adsorbed. Each fragment is alone in its cell on a clean face, where a film that grows is crowded and rough. Energies are electronic, with no zero-point energy unless they say so. The slab is Al32Co32, with its lowest 32 atoms held, in a cell of 0.91 nm² by 25 Å, with a dipole correction. Its k-mesh is 2×2 shifted for structures and 3×3 shifted for energies, which are extrapolated from a Gaussian smearing of 0.2 eV. Each energy had a search for lower electronic states. rev-vdW-DF2's also tested for a magnet, and the other methods have spin only where it found one. Wavenumbers are with the slab held still, so by the reduced mass the stretch of a bond to one of its atoms is too low, by up to about half where that atom is much the lighter. Reactants and products are each at their lowest found, and apart, from runs that aren't among those timed here. Atoms count as bonded within 1.22 times the sum of their covalent radii plus 0.1 Å, and hollows of different stacking aren't told apart.", "search": "The learned potential PET-MAD began 32 scans, and refined the lowest, which it also tried at 24 other places. Another learned potential climbed from 32 copies of the lowest tops. DFT tried 4 of the lowest paths, and a lower one may exist. Moves between sites and conformers are taken to be faster than the step. One calculator jumped between all these structures, which is the likely cause of any warning on its trajectory's energy.", "known_errors": ["Against 15 barriers of small molecules on Ru, Rh, Ir and NiAl, derived from measurements (three are those of functionals that match molecular beams, one of them RPBE), the mean absolute error was 0.41 eV (46% of the mean size) in rev-vdW-DF2, 0.50 (55%) in r²SCAN+rVV10, 0.35 (39%) in optB88-vdW and 0.16 (18%) in RPBE. On average rev-vdW-DF2 put the 7 from the gas 0.56 eV (77%) too low, the 5 splittings on the surface 0.29 eV (31%) too low and the 3 recombinations 0.28 eV (22%) too high. In rev-vdW-DF2, 29 differences between them of over 0.2 eV (0.87 on average) were 58% off, and 86% had the right sign. So rev-vdW-DF2 missed our pass mark (0.2 eV and 25%, with differences under 50% off and 85% right in sign). RPBE met it. Trends between faces are barely tested. No measured case had a halogen, a precursor or a large ligand, or was on Mo or a silicide.", "In all 26 whole reactions that were checked against tabulated enthalpies (of metal halides, carbonyls and RuO₄), all four methods put the way from the gaseous precursor to the film too far uphill, by a mean 1.6 to 1.9 eV a molecule (47% to 57% of the mean size). Their spread doesn't show this error, and how it's shared among the steps is unknown.", "A random 162 steps were searched again on PET-MAD alone, about three times as hard and from another seed. In rev-vdW-DF2 its top was over 0.1 eV lower (about 14% of a typical barrier) in 24, and that much higher in 11. Only 10 of the lower ones were converged saddles that lead to the products, and those were at most 0.5 eV lower.", "As a test of the program alone, VASP made r²SCAN+rVV10 single points on the same structures for 1099 steps of smaller fragments without spin. Its barriers differed from our DFT code's by a mean 0.004 eV (0.6% of their mean size), and by at most 0.03."], "outcome": "The top is a saddle that was converged on DFT's forces, with a negative curvature along its mode. DFT relaxations from its two sides gave the structures before and after it. Those could stop at 0.05 eV/Å, so either may be a shelf and no true minimum.", "top_above_the_reactants_eV": {"rev-vdW-DF2": 0.22, "optB88-vdW": 0.18, "RPBE": 0.13}, "reaction_energy_eV": {"rev-vdW-DF2": -0.27, "optB88-vdW": -0.23, "RPBE": -0.38, "signs": "agree"}, "rates": {"about": "By transition-state theory, at kT/h over the highest in free energy of the top and the two sides, with no tunnelling, diffusion or count of equivalent paths. Where two fragments meet, a constant is per site, and is to be multiplied by both coverages. The adsorbate's atoms vibrate harmonically on a rigid slab, with imaginary modes and those under 50 cm⁻¹ raised to that, which understates the entropy of what is loosely bound.", "°C": [200, 300, 400], "forward": {"rev-vdW-DF2_zero_point_change_to_the_top_eV": 0.01, "rev-vdW-DF2_prefactor_over_the_top_at_300_°C_per_s": "1.0e+13", "log10_rate_constant_per_s": {"rev-vdW-DF2": [10.6, 11.0, 11.3], "r²SCAN+rVV10": [7.8, 8.7, 9.4], "optB88-vdW": [11.0, 11.4, 11.6], "RPBE": [11.5, 11.8, 12.0], "range": [3.7, 3.1, 2.6], "range_without_RPBE": [3.2, 2.7, 2.2]}}, "backward": {"rev-vdW-DF2_zero_point_change_to_the_top_eV": -0.02, "rev-vdW-DF2_prefactor_over_the_top_at_300_°C_per_s": "2.3e+12", "log10_rate_constant_per_s": {"rev-vdW-DF2": [7.4, 8.3, 8.9], "r²SCAN+rVV10": [6.3, 7.4, 8.1], "optB88-vdW": [8.2, 8.9, 9.4], "RPBE": [7.1, 8.0, 8.7], "range": [1.9, 1.5, 1.3], "range_without_RPBE": [1.9, 1.5, 1.3]}}}, "in_rev-vdW-DF2": {"apart": {"Co(Me-amd)*": "Co to 2 Al and 2 Co; N to 1 Al and 1 Co", "Co*": "Co to 2 Al and 2 Co", "Me-amd*": "N to 1 Co (×2)"}, "along_the_path": {"before": {"eV_against_the_top_on_the_structures_mesh": -0.01, "parting_Co1–N12_Å": 2.18, "bonded": "Co to 2 Al and 2 Co; N to 1 Co; N to 1 Al"}, "top": {"eV_against_the_top_on_the_structures_mesh": 0.0, "parting_Co1–N12_Å": 2.44, "bonded": "Co to 2 Al and 2 Co; N to 1 Co; N to 1 Al"}, "after": {"eV_against_the_top_on_the_structures_mesh": -0.16, "parting_Co1–N12_Å": 3.55, "bonded": "Co to 2 Al and 2 Co; N to 1 Co; N to 1 Al"}}, "at_the_top": {"bonds_to_the_slab_Å": {"Co1–Co(s)": [2.14, 2.34], "Co1–Al(s)": [2.45, 2.79], "N6–Co(s)": [1.99], "N12–Al(s)": [2.01]}, "own_bonds_Å": {"C2–N6": 1.47, "N6–C7": 1.32, "C7–C8": 1.51, "C7–N12": 1.37, "N12–C13": 1.48}, "bader_charge_e": -0.95, "bader_charges_e": {"Co1": -0.22, "C2": 0.3, "N6": -1.11, "C7": 0.97, "C8": 0.01, "N12": -1.3, "C13": 0.3}, "work_function_eV": {"clean": 5.0, "with_it": 3.46}, "d_band_centre_of_the_bonded_atoms_when_clean_eV": -0.72, "moment_of_the_cell_μB": 3.68, "largest_move_of_a_slab_atom_Å": 0.21, "wavenumbers_cm-1": "51i 65 80 106 120 133 150 167 185 220 230 239 245 312 364 448 528 568 608 795 945 999 1012 1077 1086 1096 1107 1126 1309 1352 1372 1405 1411 1418 1429 1434 1445 1461 1497 2882 2886 2940 2943 2946 2955 2992 3016 3050", "structure_Å": "Co1 0.00 0.00 1.51; C2 3.62 3.34 2.71; H3 4.10 4.17 2.18; H4 4.34 2.50 2.74; H5 3.41 3.68 3.73; N6 2.40 2.97 1.97; C7 1.37 2.58 2.70; C8 1.49 2.35 4.19; H9 1.42 3.29 4.76; H10 2.45 1.88 4.44; H11 0.69 1.69 4.55; N12 0.16 2.36 2.10; C13 -1.04 2.51 2.96; H14 -1.92 2.54 2.30; H15 -1.18 1.67 3.66; H16 -1.02 3.45 3.53; Al(s) -1.70 0.76 -0.08; Al(s) 1.73 -1.63 0.06; Co(s) 0.91 0.68 -0.30; Co(s) -0.74 -1.53 -0.09; Co(s) 2.51 3.02 -0.01; Al(s) 0.01 3.01 0.20"}}, "doubts": ["Some of these results are doubtful; see the notes after them."], "notes_on_the_results": {"doubts": ["Co(Me-amd)* has a moment, but r²SCAN+rVV10 would make the whole slab a magnet. So that method ran without spin, and its energy includes rev-vdW-DF2's change with spin, of -0.36 eV.", "Co* has a moment, but r²SCAN+rVV10 would make the whole slab a magnet. So that method ran without spin, and its energy includes rev-vdW-DF2's change with spin, of -0.68 eV.", "Co* has a moment in RPBE that differs from rev-vdW-DF2's by over 2 μB, so that energy may include the slab's own magnetism.", "Co* had the program's warning on its electronic state: unconfirmed state.", "The top has a moment, but r²SCAN+rVV10 would make the whole slab a magnet. So that method ran without spin, and its energy includes rev-vdW-DF2's change with spin, of -0.54 eV.", "The top has a moment in RPBE that differs from rev-vdW-DF2's by over 2 μB, so that energy may include the slab's own magnetism.", "The top had the program's warning on its electronic state: unconfirmed state."]}, "run_times": ["a search for a fragment's poses with the learned potential PET-MAD (80 atoms): 652 s on 16 vCPUs (AMD EPYC).", "a search for a step's saddles with the learned potential PET-MAD (80 atoms): 1,038 s on 16 vCPUs (Intel Xeon).", "rev-vdW-DF2 search for a saddle and its ends in our DFT code, with the learned potential PET-MAD choosing the steps, 2 runs (80 atoms): 715 to 1,099 s each on 16 vCPUs (AMD EPYC).", "rev-vdW-DF2 relaxation of a slab in our DFT code (64 atoms): 17 s on 16 vCPUs (AMD EPYC).", "rev-vdW-DF2 single point on a slab in our DFT code, with a search for lower electronic states, 4 runs (64 to 80 atoms): 11 to 492 s each on 16 vCPUs (AMD EPYC).", "r²SCAN+rVV10 single point on a slab in our DFT code, with a search for lower electronic states, 2 runs (64 to 80 atoms): 66 to 93 s each on 16 vCPUs (AMD EPYC).", "optB88-vdW single point on a slab in our DFT code, with a search for lower electronic states, 2 runs (64 to 80 atoms): 23 to 394 s each on 16 vCPUs (AMD EPYC).", "RPBE single point on a slab in our DFT code, with a search for lower electronic states, 2 runs (64 to 80 atoms): 18 to 893 s each on 16 vCPUs (AMD EPYC).", "searches for saddles and their ends with a learned potential, and not DFT (80 atoms): 6 s on one shared H100.", "rev-vdW-DF2 force constants of an adsorbate by finite differences in our DFT code, 3 runs (80 atoms): 620 to 1,386 s each on 16 vCPUs (AMD EPYC, Intel Xeon)."]}